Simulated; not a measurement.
{"formula": "K2Hg(CN)4", "space_group": "Fd-3m", "property": "the elastic constants, and the bulk, shear and Young's moduli", "method": {"name": "small strains, starting from the crystal as relaxed in AM05", "program": "VASP 6.6.1", "run_in": "AM05", "as_run": ["VASP strained the relaxed crystal, in AM05."], "in_general": "The cell is strained slightly along each independent direction, its atoms are relaxed, and the elastic constants are read from the stresses, in the ground state's own method and magnetic order. The moduli are Hill's means for a dense polycrystal at 0 K. They say how a perfect crystal gives at first, and nothing of when it yields or breaks. Our DFT code, VASP or ABINIT gives the forces and stresses, and our own scripts fit the constants to them. Outside our DFT code they also relax the atoms, and they correct VASP's stress for its cutoff."}, "notes": ["VASP strained the relaxed crystal, in AM05."], "values": {"bulk_modulus_in_GPa": 14, "shear_modulus_in_GPa": 4, "Young's_modulus_in_GPa": 10}, "structure": {"origin_choice": 2, "cell": {"a": 12.956}, "sites": [["K", "16c", 0, 0, 0], ["Hg", "8b", 0.375, 0.375, 0.375], ["C", "32e", 0.2784, 0.2784, 0.2784], ["N", "32e", 0.2263, 0.2263, 0.2263]], "relaxed_in": "AM05", "starting_structure": "a calculated one from the Materials Project"}, "notes_on_the_results": {"notes": ["Elastic constants in GPa (atoms relaxed under strains of about 1%): C₁₁ = 19.7, C₁₂ = 10.7, C₄₄ = 3.4.", "A polycrystal, by Hill's mean: bulk modulus 13.7 GPa, shear modulus 3.8 GPa, Young's modulus 10.4 GPa, Poisson's ratio 0.37."]}, "run_times": {"this_calculation": ["The learned potential PET-OMat, finite-difference Hessian to precondition DFT's relaxation, 3 runs (22 atoms): 8 to 13 s each on 4 vCPUs (Intel Xeon), summing to 33 s.", "VASP, AM05 relaxation in a fixed cell for the elastic constants, 3 runs (22 atoms, 4×4×4 k-mesh): from 76 s (1 step) to 28 min (7 steps) on 32 vCPUs, summing to 38 min.", "Together these used 20 vCPU-hours."]}}